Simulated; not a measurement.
{"formula": "Ge4Se3S", "space_group": "P-1", "property": "a dopant's or impurity's charge states, levels and formation energy", "of": {"defect": "Si on Ge's site", "site": ["Ge", "2i", 0.2418, 0.616, 0.6208]}, "series": ["Guests on Ge's site in Ge4Se3S (P-1)", "Si on Ge's site in different crystals"], "results": {"r²SCAN+rVV10": {"method": {"name": "r²SCAN+rVV10 supercell at one k-point, searched from several starting structures in PBEsol, corrected for its size, and set against HSE06's band edges, with the energies of the states that are stable or nearly so from a larger supercell of 144 atoms at four k-points", "program": "VASP 6.6.1 for the supercells and the alignment of the band edges, and our DFT code for the host's permittivities, gap in HSE06 and competing phases, with our own scripts for the search, the relaxations and the size correction", "known_error": "As it's run here, against 16 measured levels of s and p elements on a site (12 in Si or Ge), this method was 0.09 eV off on average, or 7% of the gap (34% at worst), where guessing mid-gap is 31% off. That passed our mark. It gave no value for 2 more. The tests of the method as it's run here weren't blind: the calculation, and our rules for which values count, were refined after results on those cases had been seen, though nothing was fitted to them. Formation energies were checked only for 8 interstitial 3d metals in Si, and were 0.43 eV (16%) from measured ones on average, and mostly too low.", "formation_energies": "They are VASP's, all shifted by under 0.01 eV, which is our DFT code's difference from it on single points at a charge of 0, each with its own elements. That is because VASP's PAW files here are lighter."}, "values": {"host_band_gap_in_HSE06_eV": 1.46, "stable_charges": [0], "transition_levels": [], "formation_energy_with_fermi_level_at_valence_band_top_eV": {"0": 1.49}, "formation_energy_with_fermi_level_in_mid_gap_eV": 1.49, "growth_for_these_energies": {"favours_the_defect": "most", "chemical_potentials_from_elements_at_0_K_eV": {"Si": -1.06, "Ge": 0.0}, "in_equilibrium_with": ["the phases into which the crystal would decompose, in its place", "solid GeS₂ from the Materials Project", "solid GeSiS₄ from Alexandria"]}}, "bader_charges": {"method": "Bader's partition of r²SCAN+rVV10's density in our DFT code, on VASP's structures and spins, in units of e. They are usually much smaller than formal charges.", "by_the_cell's_charge": {"0": {"guest": 1.08, "atom_that_it_replaces": 0.74, "nearest_neighbours": [{"element": "Se", "count": 2, "mean_charge": -0.77, "in_the_perfect_crystal": -0.68}, {"element": "S", "count": 1, "mean_charge": -1.03, "in_the_perfect_crystal": -0.86}]}}}, "second_code": {"method": "Our DFT code repeated the stable states in r²SCAN+rVV10 as single points on VASP's structures and spins, with its own PAW files and its own energies of the elements. It then searched each for a lower electronic state, with the spin free and the atoms held. The structures, the band edges, any change in a larger supercell and any hydrogen-like estimate are taken from the first calculation, so those aren't checked.", "formation_energy_from_the_elements_in_mid_gap": {"VASP_eV": 0.43, "dft_eV": 0.43, "difference_as_percent": -0.2}, "search_by_charge": {"0": "It found no state more than 0.05 eV lower."}}}, "HSE06": {"method": {"name": "HSE06 supercell at one k-point, with the atoms relaxed from where r²SCAN+rVV10 left them after a search in PBEsol, and corrected for its size, with r²SCAN+rVV10's changes of energy in a larger supercell of 144 atoms at four k-points", "program": "Our DFT code, after the semilocal runs in VASP 6.6.1, with our own scripts for the search, the relaxations and the size correction", "known_error": "As it's run here, against 18 measured levels of s and p elements on a site (13 in Si or Ge), this method was 0.08 eV off on average, or 9% of the gap (36% at worst), and mostly too high, where guessing mid-gap is 32% off. That passed our mark. The tests of the method as it's run here weren't blind: the calculation, and our rules for which values count, were refined after results on those cases had been seen, though nothing was fitted to them."}, "values": {"host_band_gap_eV": 1.47, "stable_charges": [0], "transition_levels": []}}, "DD-RSH-CAM": {"method": {"name": "DD-RSH-CAM supercell at one k-point, with the atoms relaxed from where r²SCAN+rVV10 left them after a search in PBEsol, and corrected for its size, with r²SCAN+rVV10's changes of energy in a larger supercell of 144 atoms at four k-points", "program": "Our DFT code, after the semilocal runs in VASP 6.6.1, with our own scripts for the search, the relaxations and the size correction", "known_error": "As it's run here, against 16 measured levels of s and p elements on a site (13 in Si or Ge), this method was 0.10 eV off on average, or 10% of the gap (42% at worst), and mostly too high, where guessing mid-gap is 31% off. That passed our mark. It gave no value for 2 more. The tests of the method as it's run here weren't blind: the calculation, and our rules for which values count, were refined after results on those cases had been seen, though nothing was fitted to them."}, "values": {"host_band_gap_eV": 1.41, "stable_charges": [0], "transition_levels": []}}}, "agreement": "The functionals r²SCAN+rVV10, HSE06 and DD-RSH-CAM agree that this defect stays neutral, with no donor or acceptor level. These results aren't independent: the hybrids start from r²SCAN+rVV10's structures and spins, or from each other's, and try no other charge, and r²SCAN+rVV10 takes HSE06's band edges.", "formation_energy_from_the_elements_in_mid_gap": {"about": "The guest comes from its element at 0 K, and any atom that it replaces returns to its own, so no compound limits their chemical potentials. The Fermi level is in the middle of HSE06's gap, and each method has its own lowest charge there. The elements have r²SCAN's structures and magnetic orders in each method, but for weak moments and moves worth under 0.05 eV, and any change that r²SCAN found in a larger supercell is added in each. Unless it's noted otherwise, the r²SCAN and rev-vdW-DF2 values are VASP's, shifted by our DFT code's difference from it on single points in r²SCAN. The HSE06 value comes from the same code and supercells as its levels, with no dispersion forces. The rev-vdW-DF2 value comes from single points in VASP on r²SCAN's structures and spins, at each charge within 0.5 eV of the lowest in r²SCAN. HSE06's and rev-vdW-DF2's formation energies haven't been checked against measurements.", "r²SCAN+rVV10": {"program": "VASP, shifted towards our DFT code", "charge": 0, "energy_eV": 0.43}, "HSE06": {"program": "our DFT code", "charge": 0, "energy_eV": 0.41, "by_charge_with_fermi_level_at_valence_band_top_eV": {"0": 0.41}}, "rev-vdW-DF2": {"program": "VASP, shifted towards our DFT code", "charge": 0, "energy_eV": 0.46}, "agreement": {"on_the_sign": "they agree", "spread_eV": 0.05, "spread_as_percent_of_the_mean_size": 12}}, "explaining_quantities": {"about": "These are for the first supercell, and the charges that came out stable, except those whose energy is only an estimate. Each functional relaxes from the last one's structure, and stops once it's predicted to gain under 8 meV more (16 in r²SCAN, after its first step), so distances may be a few hundredths of an Å off its own minimum, or still the last one's. One k-point can split bonds that should be equal, by as much as 6% for a soft centre in a narrow gap, and so a splitting of that size doesn't show a real distortion. A guest's move off its site may be false too. Orbitals are Kohn–Sham ones at the supercell's one k-point, which misses the band edges, and count from that functional's own valence-band top with no correction for the cell's charge, so they aren't transition levels. The nearest atoms needn't all be bonded.", "host_band_edges_on_r²SCAN+rVV10's_structure_with_the_mean_potentials_aligned": {"r²SCAN+rVV10": {"valence_band_top_eV": 0.0, "conduction_band_bottom_eV": 1.1}, "HSE06": {"valence_band_top_eV": -0.16, "conduction_band_bottom_eV": 1.3}}, "host_static_permittivity_in_r²SCAN_principal_values": [17.0, 17.6, 21.9], "r²SCAN+rVV10": {"moments_and_shares": "within VASP's atomic spheres", "nearest_atoms_of_the_replaced_atom_Å": {"S": [2.44], "Se": [2.57, 2.59]}, "by_charge": {"0": {"no_atom_moved_in_this_functional": true, "nearest_atoms_Å": {"S": [2.29], "Se": [2.46, 2.47]}, "guest_off_its_site_Å": 0.08, "largest_move_of_a_host_atom_Å": 0.1, "the_cell's_moment_μB": 0, "highest_filled_orbital": {"eV": -0.11, "percent_on_the_guest": 5}, "lowest_empty_orbital": {"eV": 1.24, "percent_on_the_guest": 1}}}}, "HSE06": {"moments_and_shares": "Hirshfeld's and Voronoi's, in our DFT code", "nearest_atoms_of_the_replaced_atom_Å": {"S": [2.43], "Se": [2.57, 2.57]}, "by_charge": {"0": {"nearest_atoms_Å": {"S": [2.3], "Se": [2.46, 2.47]}, "guest_off_its_site_Å": 0.09, "largest_move_of_a_host_atom_Å": 0.09, "the_cell's_moment_μB": 0, "highest_filled_orbital": {"eV": -0.12, "percent_on_the_guest": 6}, "lowest_empty_orbital": {"eV": 1.61, "percent_on_the_guest": 2}}}}, "DD-RSH-CAM": {"moments_and_shares": "Hirshfeld's and Voronoi's, in our DFT code", "nearest_atoms_of_the_replaced_atom_Å": {"S": [2.43], "Se": [2.57, 2.58]}, "by_charge": {"0": {"nearest_atoms_Å": {"S": [2.29], "Se": [2.47, 2.47]}, "guest_off_its_site_Å": 0.09, "largest_move_of_a_host_atom_Å": 0.09, "the_cell's_moment_μB": 0, "highest_filled_orbital": {"eV": -0.12, "percent_on_the_guest": 6}, "lowest_empty_orbital": {"eV": 1.56, "percent_on_the_guest": 2}}}}}, "structure": {"host": {"relaxed_in": "r²SCAN+rVV10", "relaxed_by": "our DFT code", "cell": {"a": 5.879, "b": 5.879, "c": 11.485, "alpha": 101.76, "beta": 102.22, "gamma": 100.71}, "sites": [["Ge", "2i", 0.1277, 0.246, 0.1248], ["Ge", "2i", 0.2418, 0.616, 0.6208], ["Ge", "2i", 0.2437, 0.8702, 0.3798], ["Ge", "2i", 0.3627, 0.2547, 0.8678], ["Se", "2i", 0.2075, 0.697, 0.1512], ["Se", "2i", 0.2975, 0.8064, 0.8498], ["Se", "2i", 0.3033, 0.2989, 0.3545], ["S", "2i", 0.1889, 0.2112, 0.6502]], "starting_structure": "an ordered model of a disordered alloy, made by putting other elements into a structure from the Materials Project or the Crystallography Open Database and relaxing it with the learned potential PET-OMat"}, "defect_in_r²SCAN+rVV10": {"supercell_vectors_Å": [[-11.759, 0.017, -0.021], [3.539, -2.952, -10.849], [-3.71, -11.548, 0.007]], "the_16_nearest_atoms_from_the_guest_by_charge_Å": {"0": [["S", 0.03, -2.27, 0.3], ["Se", 2.41, 0.45, 0.25], ["Se", -0.46, 0.51, 2.37], ["Ge", -1.98, -0.58, -2.59], ["Se", 1.34, -1.03, -2.95], ["Ge", 0.33, 2.19, -2.61], ["Se", -3.4, 0.47, 0.22], ["S", -1.05, 3.41, 0.26], ["Ge", -2.37, -2.73, -0.06], ["Ge", 0.5, -2.72, 2.69], ["Ge", 2.41, 3.01, -0.07], ["Ge", 2.9, 0.13, 2.77], ["Ge", -2.97, 0.14, 2.72], ["S", -2.05, 1.82, -2.97], ["Ge", -0.6, 3.05, 2.63], ["Se", -2.88, -2.38, 2.44]]}}}, "notes": {"on all the methods": ["Charges from +2 to −2 were calculated, in a supercell of 64 atoms whose images lie 11.8 Å apart. There, at one mean-value k-point, away from Γ, VASP relaxed 64 defect structures with PBEsol, and then, with r²SCAN+rVV10, the best at each charge that the defect held. A relaxation stops, often at its first step in the second functional, once it is predicted to gain under 4 meV more in the first or 8 meV in the second (16 after its first step), and that gain is counted. One that runs out of steps may have up to 50 meV left. The size correction (after Kumagai and Oba) uses a static permittivity of 17 to 22 by axis. Of the structures in PBEsol, 4 began from random distortions on the reported site, at a charge of 0. Where PBEsol left other forms near the best there, the lowest few were relaxed in r²SCAN+rVV10 too. That stage found no clearly lower state that is counted. Each of three sites of Ge had its own search through the charges. The numbers here are for the site Ge2, on which the defect costs least in r²SCAN+rVV10, to within 0.1 eV, in mid-gap. Of the four sites that Ge has, only three were calculated.", "The levels on the other sites are only for information, and are from r²SCAN+rVV10's energies in the first supercell, counted from HSE06's valence-band top. On Ge3 it costs as much in mid-gap, and has no level in the gap. On Ge1 it costs 0.03 eV more in mid-gap, and has no level in the gap.", "An electron that might trap itself beside it wasn't sought.", "Only the nearest neighbours are listed, so longer bonds may be left out.", "An element's sites are numbered in the order in which the structure lists them.", "Every value leaves out spin–orbit coupling, which in r²SCAN+rVV10 hardly changes the host's gap.", "The host was relaxed with its symmetry kept. On a coarser k-mesh that both codes took, VASP's gap with the supercell's PAW files differs from our DFT code's in HSE06 by −0.006 eV (−0.4%), and in DD-RSH-CAM by +0.026 eV (+1.8%).", "DD-RSH-CAM's share of exact exchange comes from the electronic permittivity in r²SCAN, and wasn't made self-consistent. Fitted to the screening in the random-phase approximation on r²SCAN's bands, its inverse range is 1.24 Å⁻¹.", "The search can still miss a lower structure. In 91 settled defects of a random sample, twelve further random starting structures at each charge that they held lowered the least energy at some Fermi level by over 0.1 eV in 11, in r²SCAN's first supercell. The median of those falls was 0.4 eV (17% of the gap), and the largest 1.9 eV. Counting unstable charges too, 27 of 424 states fell by over 0.1 eV. This record's values include no such further random structures.", "To scale any error here, 0.1 eV is 6.9% of this crystal's gap in HSE06. The tests and other runs of ours that the methods' notes cite mostly used earlier builds of the programs."], "on r²SCAN+rVV10": ["Aligned by the mean electrostatic potential, HSE06's valence-band top lies 0.16 eV below r²SCAN+rVV10's, and its conduction-band bottom 0.19 eV above r²SCAN+rVV10's, whose gap is 1.10 eV with the supercell's settings. Unless it is said below, a deep level stays put while those edges move, so its depth changes by that edge's shift.", "With r²SCAN+rVV10, VASP also relaxed the states that are stable or nearly so in a larger supercell, of 144 atoms whose images lie 15.6 Å apart, and corrected them likewise. That changed their energies by +0.01 eV at 0. In that cell they and the perfect crystal were last relaxed with four k-points in place of one, which by itself changed their energies by up to 0.01 eV. The results include those changes, while the structures are the first cell's. Any other charge takes the change of the nearest one that was repeated. Counting from the valence-band top, the first cell alone gave no level in the gap.", "The defect is neutral at every Fermi level, with no level in the gap.", "At a charge of 0, it has 1 S at 2.29 Å and 2 Se at 2.46 Å, where Ge had 1 S at 2.44 Å and 2 Se at 2.57 Å.", "These energies put the crystal 31 meV per atom above its competing phases of other formulas, so it is taken as level with them, which narrows the chemical potentials' range or fixes them.", "The chemical potentials rest on energies at 0 K in r²SCAN+rVV10, by our DFT code, of the elements, the host and any competing phases, each relaxed within its symmetry and searched for lower magnetic states in small cells. Those phases were picked from lists of known and predicted crystals by earlier calculations and learned potentials' estimates, so one may have been missed. Unmeasured cells that seem to be only the host with a little of the guest weren't counted.", "The formation energy depends only on the difference between the two chemical potentials, and other pairs may give the same.", "The potentials depend on a compound of which our lists have no measured structure. If it isn't really so stable, the defect would usually cost less."], "on HSE06": ["Our DFT code then relaxed the perfect cell and one of the defect's structures in HSE06, on the same lattice but without dispersion forces. The perfect cell's atoms moved by up to 0.02 Å, which gained 0.02 eV, and the defect's structures were given the same moves beforehand. The valence-band top and the gap of 1.47 eV are HSE06's by our DFT code for the crystal's own cell, whose atoms were relaxed likewise, but on a k-mesh and with its symmetry kept. That widened the gap by 0.01 eV.", "At each structure's end our DFT code searched for a lower electronic state, with the net spin free. The atoms were held in that search, so it can miss a state that is lower only once they have moved. For the states that count it found none more than 0.03 eV lower.", "With r²SCAN+rVV10, VASP also relaxed the states that are stable or nearly so in a larger supercell, of 144 atoms whose images lie 15.6 Å apart, and corrected them likewise. That changed their energies by +0.01 eV at 0. In that cell they and the perfect crystal were last relaxed with four k-points in place of one, which by itself changed their energies by up to 0.01 eV. HSE06 wasn't run in that cell, and its energies at those charges are given the same changes. Any other charge takes the change of the nearest one that was repeated.", "The defect is neutral at every Fermi level, with no level found in the gap. No positive state was found to be stable in the gap. No negative state was found to be stable in the gap.", "Counting from the valence-band top, the study from r²SCAN+rVV10's energies, in HSE06's gap of 1.46 eV on r²SCAN's structure, has no level in the gap.", "At a charge of 0, it has 1 S at 2.30 Å and 2 Se at 2.46 Å, where Ge had 1 S at 2.44 Å and 2 Se at 2.56 Å.", "The defect's own relaxation in HSE06 gained 0.01 eV at 0."], "on DD-RSH-CAM": ["Our DFT code then relaxed the perfect cell and one of the defect's structures in DD-RSH-CAM, on the same lattice but without dispersion forces. The perfect cell's atoms moved by up to 0.02 Å, which gained 0.01 eV, and the defect's structures were given the same moves beforehand. The valence-band top and the gap of 1.41 eV are DD-RSH-CAM's by our DFT code for the crystal's own cell, whose atoms were relaxed likewise, but on a k-mesh and with its symmetry kept. That hardly changed the gap. DD-RSH-CAM's share of exact exchange falls from 100% at short range to 8% at long range, which is the inverse of the crystal's electronic permittivity, and is half way between at 0.4 Å.", "At each structure's end our DFT code searched for a lower electronic state, with the net spin free. The atoms were held in that search, so it can miss a state that is lower only once they have moved. For the states that count it found none more than 0.03 eV lower.", "With r²SCAN+rVV10, VASP also relaxed the states that are stable or nearly so in a larger supercell, of 144 atoms whose images lie 15.6 Å apart, and corrected them likewise. That changed their energies by +0.01 eV at 0. In that cell they and the perfect crystal were last relaxed with four k-points in place of one, which by itself changed their energies by up to 0.01 eV. DD-RSH-CAM wasn't run in that cell, and its energies at those charges are given the same changes. Any other charge takes the change of the nearest one that was repeated.", "The defect is neutral at every Fermi level, with no level found in the gap. No positive state was found to be stable in the gap. No negative state was found to be stable in the gap.", "Counting from the valence-band top, the study from r²SCAN+rVV10's energies, in HSE06's gap of 1.5 eV, has no level in the gap.", "At a charge of 0, it has 1 S at 2.29 Å and 2 Se at 2.47 Å, where Ge had 1 S at 2.44 Å and 2 Se at 2.57 Å.", "The defect's own relaxation in DD-RSH-CAM gained 0.00 eV at 0."]}, "run_times": ["HSE06 single point, with a search for lower states, in our DFT code (64 atoms): 206 s on 8 vCPUs (AMD EPYC).", "HSE06 relaxation, with a search for lower states, in our DFT code, 2 runs (64 atoms): 131 to 710 s each on 8 vCPUs (AMD EPYC, Intel Xeon).", "HSE06 band edges of the host in our DFT code (16 atoms): 18 s on 16 vCPUs (AMD EPYC).", "HSE06 relaxation of the host's own cell in our DFT code (16 atoms): 236 s on 8 vCPUs (Intel Xeon).", "HSE06 band edges of the host in our DFT code (16 atoms): 35 s on 8 vCPUs (AMD EPYC).", "DD-RSH-CAM single point, with a search for lower states, in our DFT code (64 atoms): 311 s on 8 vCPUs (AMD EPYC).", "DD-RSH-CAM relaxation, with a search for lower states, in our DFT code, 2 runs (64 atoms): 286 to 708 s each on 8 vCPUs (AMD EPYC, Intel Xeon).", "DD-RSH-CAM band edges of the host in our DFT code (16 atoms): 32 s on 16 vCPUs (AMD EPYC).", "DD-RSH-CAM relaxation of the host's own cell in our DFT code (16 atoms): 495 s on 8 vCPUs (Intel Xeon).", "DD-RSH-CAM band edges of the host in our DFT code (16 atoms): 177 s on 8 vCPUs (Intel Xeon).", "HSE06 single point of a reference in our DFT code, 2 runs (2 atoms): 7 to 16 s each on 8 vCPUs (AMD EPYC).", "r²SCAN+rVV10 single point, with a search for lower states, in our DFT code, 2 runs (64 atoms): 70 to 227 s each on 8 vCPUs (AMD EPYC, Intel Xeon).", "r²SCAN+rVV10 single point of a reference in our DFT code, 2 runs (2 atoms): 3 s each on 8 vCPUs (AMD EPYC)."]}